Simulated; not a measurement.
{"formula": "TlIrBr6", "space_group": "C2/m", "property": "electric field gradients and quadrupole couplings", "method": {"name": "r²SCAN+rVV10", "program": "dft", "known_error": "These runs use's own PAW data, which differ from the ground state's."}, "notes": ["The gradients are for atoms at rest. Vzz is the tensor's principal value of largest size. A coupling is the size of eQVzz/h, for the isotope's tabulated quadrupole moment Q (Stone, IAEA, INDC(NDS)-0833, 2021). A site's number counts its element's sites in the structure's order.", "Spin–orbit coupling is left out, which can move the gradients at and beside Tl and Ir. In our tests it moved some heavy elements' by next to nothing, and Bi's in Bi₂Se₃ by over half.", "We haven't compared a gradient at Tl with measurement, so the known error doesn't cover it."], "caution": "The crystal's structure or ground state is in some doubt; see the notes after the results.", "values": {"sites": {"Tl": {"Vzz_1e21_V_per_m2": -11.7, "asymmetry": 0.5}, "Ir": {"Vzz_1e21_V_per_m2": 13.5, "asymmetry": 0.29, "Vzz_axis": "along c", "isotope": "191Ir", "quadrupole_coupling_size_MHz": 267, "highest_NQR_line_MHz": 135}, "Br1": {"Vzz_1e21_V_per_m2": -38.7, "asymmetry": 0.7, "isotope": "79Br", "quadrupole_coupling_size_MHz": 289, "highest_NQR_line_MHz": 156}, "Br2": {"Vzz_1e21_V_per_m2": -40.5, "asymmetry": 0.56, "isotope": "79Br", "quadrupole_coupling_size_MHz": 302, "highest_NQR_line_MHz": 159}}}, "structure": {"cell": {"a": 8.193, "b": 9.98, "c": 7.038, "beta": 112.67}, "sites": [["Tl", "2a", 0, 0, 0], ["Ir", "2c", 0, 0, 0.5], ["Br", "4i", 0.2649, 0, 0.4105], ["Br", "8j", 0.1264, 0.1726, 0.7711]], "relaxed_in": "r²SCAN+rVV10", "starting_structure": "a calculated one from the Alexandria database"}, "ground_state": {"method": "r²SCAN+rVV10", "program": "dft", "energy_above_hull_meV_per_atom": 53, "magnetic_order": "none"}, "notes_on_the_results": {"notes": ["By Löwdin's projections in the DFT code, Ir's d orbitals hold 7.75 electrons, and dxy + dx²−y² − (dxz + dyz)/2 − dz² is +0.17, with z along the axis of Vzz. These counts move charge from anions to cations, so they compare only between sites with like neighbours, and to about 0.03 electron. A positive imbalance makes Vzz more positive, but uneven p orbitals, which aren't counted, often outweigh it.", "The gradient at Ir is less sure than the known error says.", "The remaining notes are on the crystal's structure and ground state.", "In our tests on compounds of Rh, Ir, Pd, Pt or Au with oxygen or a halogen, so narrow a gap in r²SCAN+rVV10 was typically 45 to 65% narrower than HSE06's, which may itself be too wide."]}, "run_times": {"this_property": ["r²SCAN+rVV10 single point with electric field gradients (8 atoms, 160 k-points): 16 s on 4 vCPUs (Intel Xeon).", "r²SCAN+rVV10 single point (8 atoms, 160 k-points): 32 s on 4 vCPUs (Intel Xeon).", "Together these used 3.2 vCPU-minutes."]}}